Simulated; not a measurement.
{"formula": "CsAc(TeO3)2", "space_group": "C2/c", "property": "Bader charges", "method": {"name": "r²SCAN, with Bader's analysis of the density", "program": "our DFT code", "known_error": "In our tests on over 100 crystals, our DFT code's and VASP's mean charges of an element differed by 0.01 e in the median, and by about 0.3 e at most, in perchlorates, where our DFT code's match a calculation with all the electrons."}, "notes": ["A Bader charge is not an oxidation state: in a salt it's usually smaller, and in an alloy it also counts how the atoms share the space.", "Our own script averages the atoms' charges, and gives any maximum of the density on a bond between two like atoms of a non-metal or metalloid to those atoms.", "The values leave out spin–orbit coupling.", "The remaining notes are on the crystal's structure and ground state.", "The gap in r²SCAN is typically 20 to 30% too narrow, by our tests."], "structure": {"cell": {"a": 9.234, "b": 11.583, "c": 8.088, "beta": 104.56}, "sites": [["Cs", "4e", 0, 0.1703, 0.25], ["Ac", "4e", 0, 0.5641, 0.25], ["Te", "8f", 0.2009, 0.1175, 0.8238], ["O", "8f", 0.0921, 0.3908, 0.0689], ["O", "8f", 0.1814, 0.2688, 0.7439], ["O", "8f", 0.2247, 0.0329, 0.6368]], "relaxed_in": "r²SCAN", "starting_structure": "a calculated one from the Alexandria database"}, "values": {"mean_charges_e": {"Cs": 0.88, "Ac": 2.39, "Te": 2.22, "O": -1.29}, "mean_basin_volumes_Å3": {"Cs": 36.4, "Ac": 21.9, "Te": 20.9, "O": 18.1}}, "ground_state": {"method": "r²SCAN", "program": "our DFT code", "energy_above_hull_meV_per_atom": 9, "magnetic_order": "none"}, "run_times": {"this_property": ["Our DFT code, r²SCAN single point with Bader charges (20 atoms, 96 k-points): 27 s on 16 vCPUs (Intel Xeon)."]}}